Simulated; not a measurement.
{"formula": "CsZnCrCl6", "space_group": "P312", "property": "band gap", "method": {"name": "HSE06, without phonons or spin–orbit coupling", "program": "dft", "known_error": "In our tests on 44 magnetic insulators of 3d metals, HSE06 missed the measured gap, mostly an edge of absorption, by 0.7 eV on average, and was usually too wide."}, "notes": ["Whether the gap is direct is judged in the zone of the magnetic cell, which is twice as large as the crystal's primitive cell and folds its bands.", "Excitations within a partly filled d shell can absorb light far below this gap.", "The remaining notes are on the crystal's structure and ground state.", "r²SCAN+U+rVV10 can choose the wrong magnetic order, or give one to a crystal that really has none."], "caution": "The crystal's structure or ground state is in some doubt; see the notes after the results.", "values": {"band_gap_eV": 4.24, "gap_type": "indirect", "least_direct_gap_eV": 4.29, "sizes_of_the_largest_moments_within_atomic_spheres_μB": {"Cr": 2.77}}, "structure": {"cell": {"a": 6.21, "c": 7.82}, "sites": [["Cs", "1a", 0, 0, 0], ["Zn", "1d", "1/3", "2/3", 0.5], ["Cr", "1f", "2/3", "1/3", 0.5], ["Cl", "6l", 0.3701, 0.0112, 0.326]], "relaxed_in": "r²SCAN+U+rVV10 (U = 1 eV on Cr)", "starting_structure": "a calculated one from the Alexandria database"}, "ground_state": {"method": "r²SCAN+U+rVV10", "program": "dft", "energy_above_hull_meV_per_atom": 46, "band_gap_eV": 3.03, "magnetic_order": "antiferromagnetic", "kind_of_order_is_decided_in_this_method": false}, "notes_on_the_results": {"notes": ["The remaining notes are on the crystal's structure and ground state.", "The magnetic order is undecided, since the lowest states are too close to rank with confidence.", "The gap depends on the order: in r²SCAN+U+rVV10 and on the same k-points, another state, with a net moment of 3.0 μB per formula unit, has a gap that is 0.07 eV narrower."]}, "run_times": {"this_property": ["HSE06 single point with band energies (18 atoms, 12 k-points, bands at 5 k-points, spin-polarised): 1.9 min on 16 vCPUs (Intel Xeon)."]}}